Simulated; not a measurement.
{"formula": "Ba2CeAg2S5", "space_group": "C2/m", "property": "relaxed structure and formation energy", "method": {"name": "r²SCAN+rVV10", "program": "dft", "known_error": "On compounds with a large volume per atom in our tests, it missed measured formation enthalpies by 0.06 eV per atom and volumes by 1.7% on average. Its competing phases and elements may have used any of our builds. Put on one zero, their energies agreed within 0.13 meV per atom in nine of ten, but about one magnetic run in fifty ended in another state."}, "notes": ["A learned potential took the relaxation's first steps, and DFT finished it. No distortion of lower symmetry was looked for, except any that an order of spins or orbitals brings, so the crystal may be unstable against one.", "The hull is built from a list of measured and predicted phases of these elements, in the same method. Most of those were relaxed by a learned potential and then loosely by DFT, which in a few left the potential's cell as it was.", "In our tests the cohesive energies of 22 transition metals missed by 0.4 eV per atom on average, and a compound carries its elements' errors in proportion.", "A label such as S1 counts that element's sites, in the structure's order.", "Our list of phases has no other structure of this formula, so none was compared.", "r²SCAN leaves the 4f electron of trivalent Ce at the Fermi level, which can make an insulator a metal. A partly filled 4f shell has several states in r²SCAN, and a calculation can end in one that is up to 0.1 eV per atom above the lowest.", "r²SCAN+rVV10 puts Cu's and Ag's filled d levels too high, so such a compound's gap is typically 0.6 to 1.1 eV too narrow, and can close."], "caution": "Some of these results are doubtful; see the notes after them.", "values": {"formation_energy_eV_per_atom": -1.697, "energy_above_hull_meV_per_atom": 0, "cohesive_energy_eV_per_atom": 4.75, "band_gap_eV": 0.46, "gap_is_direct": false, "least_direct_gap_eV": 0.55, "density_g_per_cm3": 5.21, "volume_Å3_per_atom": 25.19, "magnetic_order": "none", "dimensions_of_bonding": 3, "is_polar": false, "nearest_neighbours_Å": {"Ag–S": 2.5, "Ce–S": 2.7, "Ba–S": 3.11}, "neighbours": {"Ag": "4 S (1 at 2.50, 2 at 2.51 and 1 at 2.62 Å) and 2 Ce at 3.47 Å [AgS₄, with angles of 98, 103, 114 and 118°]", "Ba": "7 S at 3.11 to 3.40 Å", "Ce": "6 S (2 at 2.70 and 4 at 2.81 Å) and 4 Ag at 3.47 Å [CeS₆ octahedron, angles 83 to 97°]", "S1": "2 Ag at 2.50 Å (180° apart) and 4 Ba at 3.11 Å", "S2": "2 Ag at 2.51 Å, 1 Ce at 2.70 Å and 2 Ba at 3.16 Å", "S3": "1 Ag at 2.62 Å, 2 Ce at 2.81 Å and 3 Ba (1 at 3.28 and 2 at 3.40 Å)"}, "shortest_distances_of_other_pairs_Å": {"Ag–Ba": 3.72}, "lowest_mixture_of_other_formulas": [{"formula": "Ba2CeAg5S6", "space_group": "C2/m", "share_of_atoms": 0.56, "formation_energy_eV_per_atom": -1.248, "structure_is_by_analogy": true}, {"formula": "Ba4CeS6", "space_group": "R-3c", "share_of_atoms": 0.236, "formation_energy_eV_per_atom": -2.365, "structure_is_by_analogy": true}, {"formula": "BaCe2S5", "space_group": "P2_1/c", "share_of_atoms": 0.114, "formation_energy_eV_per_atom": -2.202, "structure_is_by_analogy": true}, {"formula": "Ba2CeS6", "space_group": "P4_2/nmc", "share_of_atoms": 0.09, "formation_energy_eV_per_atom": -1.866, "structure_is_by_analogy": true}], "energy_above_that_mixture_meV_per_atom": -21}, "structure": {"cell": {"a": 13.86, "b": 4.206, "c": 9.842, "beta": 118.6}, "sites": [["Ag", "4i", 0.4234, 0, 0.6842], ["Ba", "4i", 0.168, 0, 0.7192], ["Ce", "2a", 0, 0, 0], ["S", "2d", 0, 0.5, 0.5], ["S", "4i", 0.1669, 0, 0.2939], ["S", "4i", 0.3898, 0, 0.0573]], "relaxed_in": "r²SCAN+rVV10", "before_relaxation": {"source": "a calculated one, made by putting other elements into a structure from the Materials Project or the Crystallography Open Database and relaxing it with the learned potential PET-OMat", "space_group": "C2/m", "cell": {"a": 14.067, "b": 4.232, "c": 10.003, "beta": 118.52}, "sites": [["Ag", "4i", 0.4259, 0, 0.6864], ["Ba", "4i", 0.1694, 0, 0.7198], ["Ce", "2a", 0, 0, 0], ["S", "2d", 0, 0.5, 0.5], ["S", "4i", 0.1651, 0, 0.2907], ["S", "4i", 0.3911, 0, 0.0569]]}}, "notes_on_the_results": {"notes": ["With a gap as narrow as this crystal's, r²SCAN+rVV10 can put the wrong valley lowest, as it does in Ge.", "Through its 4 S, Ag shares edges with 3 Ba and 2 Ce, and corners with 3 Ag (Ag–S–Ag 114 to 180°) and 5 Ba. Through its 7 S, Ba shares faces with 2 Ba, edges with 3 Ag, 3 Ba and 3 Ce, and corners with 5 Ag, 2 Ba and 2 Ce. Through its 6 S, Ce shares edges with 4 Ag, 6 Ba and 2 Ce, and corners with 4 Ba.", "The formation energy is relative to fcc Ag, bcc Ba, fcc Ce and orthorhombic S₈.", "The relaxed crystal is itself among the listed phases, one built by analogy with a form of Ba₂Cu₂US₅.", "No moments survive from a start with parallel spins.", "The band gap is indirect, from Γ to the zone-boundary point k = (0.5, 0.5, 0). The least direct gap lies at Γ. Here k is in the reciprocal axes of the conventional cell.", "Its Ce comes out tetravalent, with no moment, which is doubtful in a compound without N, O, F or Cl: in our tests Ce was trivalent in all 30 such compounds that had a gap and a measured structure, though most of their formulas ask for that. So the real crystal, if it exists, may have moments on Ce, and then a narrower gap or none, whatever the method's usual error."]}, "run_times": {"relaxation_and_ground_state": ["The learned potential PET-MAD, first guess at the structure, which DFT may not use (10 atoms): 12 s on 4 vCPUs (Intel Xeon).", "r²SCAN+rVV10 single point, 3 runs (10 atoms): from 19 s (144 k-points) to 29 s (192 k-points) on 4 vCPUs (Intel Xeon), summing to 70 s.", "r²SCAN+rVV10 relaxation (10 atoms, 81 k-points, 6 steps): 31 s on 4 vCPUs (Intel Xeon 6975P-C).", "r²SCAN+rVV10 single point with band energies, 2 runs (10 atoms, 108 k-points): 11 s (bands at 37 k-points) and 17 s (bands at 141 k-points) on 4 vCPUs (AMD EPYC 9R45).", "Together these used 9.4 vCPU-minutes."]}}